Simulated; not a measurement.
{"property": "migration barrier of a dopant or an impurity", "host": "HfSiO4", "host_structure": "zircon-type", "guest": "Ta", "defect": "interstitial Ta", "charge": 2, "unpaired_electrons": 1, "choice_of_charge": "A rough first look in r²SCAN tried the charges +5, +4, +3 and +2. This one was taken as the lowest of those over part of the gap. It needn't be the stable one at a given Fermi level.", "definition": "The highest point of the lowest path that was found on which the guest can travel without end in at least one direction, counted from the defect's lowest form (a form is a relaxed local minimum), at a fixed charge and spin. As for diffusion in equilibrium, the path needn't pass through that form, though a guest that starts there has to get out of it first. The guest may take a host atom's site while that atom stays beside it (within 3.3 Å for the lowest form, unless the path has a lower one, and about 4.7 Å on the way, or 0.3 Å more in the larger cell). It leaves out the energy to form the defect, and any trapping at others.", "method": "Plane-wave PAW DFT in our DFT code, on the host's r²SCAN lattice, with the supercell fixed and all atoms free. Forms were relaxed from many starts and joined by climbing-image elastic bands, in r²SCAN at 420 eV, in 96 sites with one mean-value k-point. The search then went on from its low forms and hops in 324 sites with the Γ point. In all it took 141 relaxations and 121 bands in r²SCAN. r²SCAN's barrier is from single points on the deciding structures, at 520 eV with one mean-value k-point. HSE06's adds to each of those the change from r²SCAN to HSE06 in the 96-site cell, where both relaxed the forms and the bands. HSE06 had no search of its own. The number of unpaired electrons was held, and a path on which it changes could be lower. A charged cell has a uniform background, and no correction, which would nearly cancel in a barrier. There is no zero-point, thermal, spin–orbit or added dispersion term.", "known_errors": "Against measured barriers of interstitials, r²SCAN missed 13 in covalent semiconductors, mostly silicon, by 0.11 eV on average (at worst 0.75 too low); 5 of H, Li and He in TiO₂, SnO₂ and In₂O₃ by 0.42 eV on average (at worst 1.15 too low); and 10 loosely measured ones, most in nitrides, by 0.43 eV on average (at worst 1.15 too low). HSE06 did about as well. None was of a halogen or in HfO₂, ZrO₂ or Al₂O₃, and a measured barrier can include trapping or be along a harder direction. The search can miss a lower form or path. A second one, with other random starts and twice the effort, moved 3 of 97 barriers by over 0.1 eV. VASP, on the same structures, came within 0.02 eV of 18 r²SCAN barriers of closed-shell defects in hosts with a gap, on average, and 0.11 at worst.", "migration_barrier_eV": {"r2SCAN": 0.28, "HSE06": 0.34}, "r2SCAN_barrier_is_for_travel": "along [0 0 1]", "directions": {"about": "These are r²SCAN's as relaxed, and those by extent count from form A. Directions and planes are in the conventional cell, and stand for their equivalents, which together may span more dimensions than one path does. All but the lowest had a lighter search, and so are upper bounds.", "r2SCAN_barriers_by_extent_of_travel_eV": {"along [0 0 1]": 0.28, "in all three dimensions": 2.53}}, "path": {"about": "Structures and energies here are r²SCAN's as relaxed, before the final single points, and energies count from form A. A letter stands for all of a form's copies by symmetry, and a hop may be taken either way. Up to five of the lowest forms are listed, with those on the path. Other atoms than those named may lie well off their sites.", "forms": {"A": {"r2SCAN_energy_eV": 0.0, "is": "Ta between the sites. Nearest to the guest are 6 O at 2.09 to 2.14 Å."}, "B": {"r2SCAN_energy_eV": 0.08, "is": "Ta between the sites. Nearest to the guest are 6 O at 2.08 to 2.24 Å and 1 O at 2.59 Å."}, "C": {"r2SCAN_energy_eV": 1.36, "is": "Ta between the sites, with a displaced Si atom 2.4 Å from it. Nearest to the guest are 2 O at 1.85 to 1.93 Å and 3 O at 2.19 to 2.28 Å."}, "D": {"r2SCAN_energy_eV": 3.04, "is": "Ta between the sites. Nearest to the guest are 6 O at 2.04 to 2.19 Å and 2 Si at 2.35 Å."}, "E": {"r2SCAN_energy_eV": 4.88, "is": "Ta 1.0 Å from a site of Si, with a displaced Si atom 2.4 Å from it. Nearest to the guest are 1 O at 1.81 Å and 3 O at 2.03 to 2.18 Å."}}, "hops": [{"hop": 1, "between": ["A", "A"], "largest_moves": "Ta by 1.5 Å", "r2SCAN_energies_along_it_eV": [0.0, 0.07, 0.17, 0.28, 0.08, 0.0], "is_the_highest": true, "its_moments_or_occupations_change_on_the_way": true}], "a_sequence_of_hops_that_repeats": [1], "at_the_highest_saddle": "Nearest to the guest are 4 O at 2.05 to 2.10 Å and 2 O at 2.32 Å."}, "other_spins_with_energies_over_this_lowest_form": [{"unpaired_electrons": 3, "lowest_form_eV": {"r2SCAN_in_the_smaller_cell": 0.28}, "top_of_its_path_eV": {"r2SCAN_in_the_smaller_cell": 1.45}}], "r2SCAN_as_relaxed_by_sites_in_the_supercell_eV": {"96": 0.32, "324": 0.28, "96, for the larger cell's form and saddle": 0.32}, "structures": {"about": "The cells are the host's r²SCAN ones. The atoms are those within 4.5 Å of the guest, in Å from it, as r²SCAN relaxed them. The saddle needn't lie beside the lowest form.", "space_group": "I4_1/amd (141)", "conventional_cell_ang": [[6.582, 0.0, 0.0], [0.0, 6.582, 0.0], [0.0, 0.0, 5.971]], "supercell_ang": [[-9.872, 9.872, 8.957], [9.872, -9.872, 8.957], [9.872, 9.872, -8.957]], "lowest_form": ["Ta 0.00 0.00 0.00", "O 0.42 1.38 1.50", "O -0.43 1.39 -1.50", "O -2.08 0.36 0.26", "O 2.09 0.35 -0.25", "O -0.42 -1.73 -1.19", "O 0.43 -1.73 1.19", "Si 1.89 1.65 0.74", "Si -1.89 1.66 -0.74", "Hf -1.81 -1.86 0.82", "Hf 1.82 -1.86 -0.81", "O 1.68 -0.53 -2.63", "O -1.67 -0.53 2.64", "Hf 1.76 1.58 -2.27", "Hf -1.76 1.58 2.28", "Si -1.69 -1.76 -2.25", "Si 1.69 -1.76 2.25", "O 1.77 2.79 -0.36", "O -1.77 2.80 0.37", "O -2.88 -1.81 -1.16", "O 2.89 -1.82 1.16", "O -1.68 -0.50 -3.28", "O 1.68 -0.50 3.28", "O -2.91 1.68 -1.95", "O 2.91 1.67 1.95", "O -1.63 -3.86 0.35", "O 1.64 -3.86 -0.34", "O 1.70 -2.97 -2.68", "O -1.69 -2.97 2.69", "O -3.82 -1.76 1.18", "O 0.42 1.53 -4.07", "O 3.82 -1.77 -1.17", "O -0.41 1.53 4.08", "Si 1.66 -1.73 -3.74", "Si -1.65 -1.73 3.74", "Hf -1.71 1.54 -3.82", "Hf 1.71 1.54 3.83", "O 3.78 1.57 -1.86", "O -3.78 1.57 1.86"], "highest_saddle": ["Ta 0.00 0.00 0.00", "O 0.56 1.90 0.50", "O -1.90 -0.56 -0.50", "O 0.51 -1.80 0.95", "O 1.80 -0.51 -0.95", "O -0.43 1.46 -1.75", "O -1.46 0.43 1.75", "Hf -1.87 1.87 0.00", "Si 1.88 -1.88 0.00", "Hf 1.79 1.72 -1.52", "Hf -1.72 -1.79 1.52", "Si -1.71 -1.82 -1.54", "Si 1.82 1.71 1.54", "O -0.38 -1.70 -2.47", "O 1.70 0.38 2.47", "O -1.65 -2.96 -0.40", "O 2.96 1.65 0.40", "O 1.80 -2.97 -1.14", "O 2.97 -1.80 1.14", "Si -1.60 1.57 -2.94", "Si -1.57 1.60 2.94", "O 1.67 0.39 -3.34", "O -0.39 -1.67 3.34", "O -2.87 1.69 -1.92", "O -1.69 2.87 1.92", "Hf 1.70 -1.74 -3.04", "Hf 1.74 -1.70 3.04", "O -1.58 3.81 -0.42", "O -3.81 1.58 0.42", "O 1.72 3.73 -1.10", "O -3.73 -1.72 1.10", "O -2.86 -1.81 -2.65", "O 1.81 2.86 2.65", "O -1.61 0.35 -4.00", "O -0.35 1.61 4.00"]}, "warnings_in_any_run_including_those_set_aside": {"cutoff_below_recommended": "The cutoff of 420 eV is below the recommended 500 eV.", "changed_orbitals": "An atom's p, d or f electrons moved to other orbitals or atoms between two SCF runs.", "changed_spin": "The magnetic moment of an atom or the cell changed by 0.1 Bohr magnetons between two SCF runs.", "lost_moment": "At image 4: An atom or the cell lost its initial magnetic moment.", "neb_electronic_states": "The barrier may be based on energies from two different electronic states.", "neb_end_point": "The first end point is at least 1.420 eV higher than another geometry on the same side of the energy maximum, so the barrier from this end point is underestimated.", "barrier_in_doubt": "The path is highest at an end point, so it has no barrier, to the accuracy of force_tolerance."}, "run_times": ["a first look at one charge, with several r²SCAN relaxations side by side, in our DFT code (97 atoms): 801 s on 16 vCPUs (AMD EPYC).", "a stretch of the search, which is many r²SCAN relaxations and elastic bands, in our DFT code, 8 runs (97 atoms): 956 to 7,112 s each on 16 vCPUs (AMD EPYC).", "r²SCAN single point, in our DFT code, 6 runs (97 atoms): 18 to 63 s each on 16 vCPUs (AMD EPYC).", "a stretch of the search, which is many r²SCAN relaxations and elastic bands, in our DFT code, 2 runs (325 atoms): 1,685 to 6,909 s each on 32 vCPUs (AMD EPYC).", "r²SCAN single point, at the higher cutoff and on the finer mesh, in our DFT code, 3 runs (325 atoms): 288 to 381 s each on 16 vCPUs (AMD EPYC).", "relaxations in r²SCAN and then in HSE06, in our DFT code, 2 runs (97 atoms): 260 to 336 s each on 16 vCPUs (AMD EPYC).", "elastic bands in r²SCAN and then in HSE06, with their ends' relaxations, in our DFT code (97 atoms): 1,524 s on 16 vCPUs (AMD EPYC).", "HSE06 single point, in our DFT code (97 atoms): 147 s on 16 vCPUs (AMD EPYC)."]}